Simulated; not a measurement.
{"formula": "VCrB3", "space_group": "Cmcm", "property": "magnetic ground state among collinear orders", "method": {"name": "r²SCAN", "program": "dft", "known_error": "On metals of V to Ni other than oxides and halides in our tests, it told rightly whether a magnet has a net moment or is an antiferromagnet in 82 of 96, made strong magnets' net moments 14% too large on average, and gave moments to 13 of 22 that have no magnetic order. Its competing phases and elements may have used any of our builds. Put on one zero, their energies agreed within 0.13 meV per atom in nine of ten, but about one magnetic run in fifty ended in another state."}, "notes": ["The moments are spins alone, and a site's is that within a sphere whose radius is about 0.4 of its atom's shortest bond.", "r²SCAN puts the magnetic metals Cr, Fe and Co too low in energy beside many of their compounds, so one that has been made can seem unstable, most of all where that element is among its competing phases.", "Plain r²SCAN's moments in the antiferromagnetic metals that we tested were about right where the measured ones are large, but 1 to 2 μB too high where those are about 2 μB or less. Plain r²SCAN also gives moments, small or large, to many metals that have no magnetic order."], "caution": "Some of these results are doubtful; see the notes after them.", "structure": {"cell": {"a": 3.053, "b": 18.215, "c": 2.952}, "sites": [["V", "4c", 0, 0.2045, 0.25], ["Cr", "4c", 0, 0.9283, 0.25], ["B", "4c", 0, 0.3311, 0.25], ["B", "4c", 0, 0.5235, 0.25], ["B", "4c", 0, 0.617, 0.25]], "relaxed_in": "r²SCAN", "starting_structure": "a calculated one from the Alexandria database"}, "values": {"magnetic_order": "antiferromagnetic", "kind_of_order_is_decided_in_this_method": true, "net_moment_μB_per_formula_unit": 0.0, "site_moments_μB": {"Cr": [1.67, -1.67]}, "list_of_orders": [{"order": "the ground state's order (spins opposed in all of the Cr–Cr pairs at 2.97 Å, half at 3.03 Å, none at 3.05 Å, all at 6.78 Å and half at 6.80 Å)", "energy_meV_per_magnetic_atom": -15.0}, {"order": "spins opposed in none of the Cr–Cr pairs at 2.97 Å, none at 3.03 Å, none at 3.05 Å, none at 6.78 Å and half at 6.80 Å", "energy_meV_per_magnetic_atom": -5.8}, {"order": "spins opposed in half of the Cr–Cr pairs at 2.97 Å, 1/4 at 3.03 Å, none at 3.05 Å, half at 6.78 Å and half at 6.80 Å", "energy_meV_per_magnetic_atom": -1.5}, {"order": "parallel spins", "energy_meV_per_magnetic_atom": 0}]}, "ground_state": {"method": "r²SCAN", "program": "dft", "energy_above_hull_meV_per_atom": 61}, "notes_on_the_results": {"notes": ["By their coarse meshes of k-points, the list's energies can be several meV off.", "The crystal lies 61 meV per atom above another structure of this formula, one from Alexandria in space group Cmcm too but with its atoms arranged differently.", "Spins are opposed in all of the Cr–Cr pairs at 2.95 Å and in half at 3.00 Å. The spins form (001) layers 1.5 Å apart, two up and two down.", "This is the lowest state found from 15 collinear starts. The list's distances and energies, per Cr, are from rougher runs with fewer k-points, on the structure relaxed from parallel spins. With the two compared states relaxed and with the full k-points, this state lies 18.9 meV per Cr below parallel spins. The list leaves out further states, from +31 up."]}}